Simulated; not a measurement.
{"formula": "Na2MnTe3", "space_group": "C2/m", "property": "electric field gradients and quadrupole couplings", "method": {"name": "r²SCAN+rVV10", "program": "dft", "known_error": "In our tests on 74 crystals, none a known magnet or with a U, 83 quadrupole couplings lay typically 10% from the measured ones, but small ones can be far off, and in four salts with nearly degenerate d orbitals Fe's Mössbauer splittings were mostly 1.6 to 3 times too large."}, "notes": ["The gradients are for atoms at rest. Vzz is the tensor's principal value of largest size. A coupling is the size of eQVzz/h, for the isotope's tabulated quadrupole moment Q (Stone, IAEA, INDC(NDS)-0833, 2021). A site's number counts its element's sites in the structure's order.", "Spin–orbit coupling is left out, which can move the gradients at and beside Te. In our tests it moved some heavy elements' by next to nothing, and Bi's in Bi₂Se₃ by over half.", "The gradients are those of the magnetic state, whose order, uneven filling of the orbitals or slight distortion can give a site a gradient or an asymmetry that the structure's symmetry forbids. Where it makes a site's atoms differ, the largest is given. An NQR line leaves out the hyperfine field of that order, which would split it.", "The remaining notes are on the crystal's structure and ground state.", "r²SCAN+rVV10 can give a metal moments that are too large, or that the real one lacks, and can choose the wrong order."], "caution": "Some of these results are doubtful; see the notes after them.", "structure": {"cell": {"a": 7.276, "b": 12.603, "c": 7.664, "beta": 108.79}, "sites": [["Na", "2a", 0, 0, 0], ["Na", "2d", 0, 0.5, 0.5], ["Na", "4g", 0, 0.3498, 0], ["Mn", "4h", 0, 0.1674, 0.5], ["Te", "4i", 0.1983, 0, 0.7111], ["Te", "8j", 0.2391, 0.189, 0.2899]], "relaxed_in": "r²SCAN+rVV10", "starting_structure": "a calculated one from the Alexandria database"}, "values": {"sites": {"Na1": {"Vzz_1e21_V_per_m2": -1.5, "asymmetry": 0.02, "Vzz_axis": "towards a neighbouring Te", "isotope": "23Na", "quadrupole_coupling_size_MHz": 3.77, "highest_NQR_line_MHz": 1.88}, "Na2": {"Vzz_1e21_V_per_m2": 0.23, "asymmetry": 0.26, "Vzz_axis": "at 68° to its shortest bond (to Te)", "isotope": "23Na", "quadrupole_coupling_size_MHz": 0.574, "highest_NQR_line_MHz": 0.29}, "Na3": {"Vzz_1e21_V_per_m2": 0.79, "asymmetry": 0.64, "Vzz_axis": "at 90° to its shortest bond (to Te)", "isotope": "23Na", "quadrupole_coupling_size_MHz": 1.99, "highest_NQR_line_MHz": 1.06}, "Mn": {"Vzz_1e21_V_per_m2": -0.4, "asymmetry": 0.79, "isotope": "55Mn", "quadrupole_coupling_size_MHz": 3.18, "highest_NQR_line_MHz": 0.872}, "Te1": {"Vzz_1e21_V_per_m2": -27.8, "asymmetry": 0.34}, "Te2": {"Vzz_1e21_V_per_m2": -33.3, "asymmetry": 0.11}}}, "ground_state": {"method": "r²SCAN+rVV10", "program": "dft", "energy_above_hull_meV_per_atom": 68, "magnetic_order": "ferromagnetic"}, "notes_on_the_results": {"notes": ["At Mn, Te1 and Te2, a coarser mesh of k-points may change the gradient by up to a quarter, or by 0.04 × 10²¹ V/m² where it is small.", "The remaining notes are on the crystal's structure and ground state.", "Spin–orbit coupling takes the ground state's density of states at the Fermi level from 0.21 to 0.27 per eV per atom."]}, "run_times": {"this_property": ["r²SCAN+rVV10 single point with electric field gradients, 2 runs (12 atoms, spin-polarised): 76 s (294 k-points) and 4.2 min (576 k-points) on 16 vCPUs (Intel Xeon)."]}}